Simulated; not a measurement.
{"formula": "La4CoAg", "space_group": "C2/c", "property": "relaxed structure and formation energy", "method": {"name": "r²SCAN", "program": "dft", "known_error": "On magnetic metals in our tests, it missed measured formation enthalpies by 0.08 eV per atom and volumes by 2% on average. Its competing phases and elements may have used any of our builds. Put on one zero, their energies agreed within 0.13 meV per atom in nine of ten, but about one magnetic run in fifty ended in another state."}, "notes": ["A learned potential took the relaxation's first steps, and DFT finished it. No distortion of lower symmetry was looked for, except any that an order of spins or orbitals brings, so the crystal may be unstable against one.", "The hull is built from a list of measured and predicted phases of these elements, in the same method. Most of those were relaxed by a learned potential and then loosely by DFT, which in a few left the potential's cell as it was.", "In our tests the cohesive energies of 22 transition metals missed by 0.4 eV per atom on average, and a compound carries its elements' errors in proportion.", "The states at the Fermi level are averaged over about 0.1 eV.", "A label such as La1 counts that element's sites, in the structure's order.", "The formation energy is relative to double hcp La, ferromagnetic fcc Co (lower in r²SCAN than its usual form) and fcc Ag.", "Our list of phases has no other structure of this formula, so none was compared.", "r²SCAN puts the magnetic metals Cr, Fe and Co too low in energy beside many of their compounds, so one that has been made can seem unstable, most of all where that element is among its competing phases. In our tests, the formation energies of CoSb, Co₂P, Zr₂Co, HfCo₂, FeGe, FeSi and Cr₃Si lay about 0.1 to 0.2 eV per atom above measured ones, but those of Pt's alloys with Cr or Fe (CrPt₃, FePt, FePt₃ and Fe₃Pt) lay about as far below.", "r²SCAN can give a metal moments that are too large, or that the real one lacks, and can choose the wrong order."], "values": {"formation_energy_eV_per_atom": -0.071, "energy_above_hull_meV_per_atom": 54, "cohesive_energy_eV_per_atom": 3.96, "band_gap_eV": 0.0, "states_at_fermi_level_per_eV_per_atom": 0.91, "unenhanced_sommerfeld_coefficient_mJ_per_K2_per_mol_of_atoms": 2.14, "density_g_per_cm3": 6.73, "volume_Å3_per_atom": 29.7, "magnetic_order": "ferromagnetic", "kind_of_order_is_decided_in_this_method": true, "net_moment_μB_per_formula_unit": 0.7, "dimensions_of_bonding": 3, "is_polar": false, "nearest_neighbours_Å": {"La–Co": 2.64, "La–Ag": 3.2}, "neighbours": {"La1": "2 Co at 3.08 and 3.43 Å, 2 Ag at 3.20 and 3.29 Å and 8 La at 3.46 to 3.95 Å", "La2": "2 Co at 2.64 and 2.90 Å (71° apart), 2 Ag at 3.25 and 3.36 Å and 8 La at 3.46 to 3.95 Å", "Co": "8 La at 2.64 to 3.43 Å and 2 Co at 3.24 Å", "Ag": "8 La at 3.20 to 3.36 Å"}, "lowest_mixture_of_other_formulas": [{"formula": "La4Co", "space_group": "I4_1/amd", "share_of_atoms": 0.417, "formation_energy_eV_per_atom": -0.05, "structure_is_from": "Alexandria"}, {"formula": "La3CoAg", "space_group": "Pnma", "share_of_atoms": 0.417, "formation_energy_eV_per_atom": -0.143, "structure_is_by_analogy": true}, {"formula": "LaAg", "space_group": "Pnma", "share_of_atoms": 0.167, "formation_energy_eV_per_atom": -0.268, "structure_is_by_analogy": true}], "energy_above_that_mixture_meV_per_atom": 54}, "structure": {"cell": {"a": 8.973, "b": 14.249, "c": 6.424, "beta": 119.78}, "sites": [["La", "8f", 0.1166, 0.1878, 0.0839], ["La", "8f", 0.2355, 0.4366, 0.333], ["Co", "4e", 0, 0.0142, 0.25], ["Ag", "4e", 0, 0.6215, 0.25]], "relaxed_in": "r²SCAN", "before_relaxation": {"source": "a calculated one from the Alexandria database", "space_group": "C2/c", "cell": {"a": 8.955, "b": 14.266, "c": 6.38, "beta": 119.1}, "sites": [["La", "8f", 0.1185, 0.1881, 0.0871], ["La", "8f", 0.2377, 0.4364, 0.3282], ["Co", "4e", 0, 0.0152, 0.25], ["Ag", "4e", 0, 0.6208, 0.25]]}}, "run_times": {"relaxation_and_ground_state": ["The learned potential PET-OMat, first guess at the structure, which DFT may not use (12 atoms): 10 s on 4 vCPUs (AMD EPYC).", "r²SCAN single point (12 atoms, 36 k-points, spin-polarised): 69 s on 4 vCPUs (Intel Xeon).", "r²SCAN single point, 20 runs: from 14 s (12 atoms, 150 k-points, light settings) to 14 min (48 atoms, 96 k-points, spin-polarised) on 16 vCPUs (Intel Xeon), summing to 63 min.", "r²SCAN relaxation (12 atoms, 120 k-points, spin-polarised, 8 steps): 2.7 min on 16 vCPUs (Intel Xeon).", "r²SCAN single point with band energies (12 atoms, 384 k-points, bands at 186 k-points, spin-polarised): 3.3 min on 16 vCPUs (Intel Xeon).", "Together these used 18 vCPU-hours."]}}